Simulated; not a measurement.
{"formula": "Al2SiO5", "space_group": "P-1", "property": "effective masses", "method": {"name": "r²SCAN without spin–orbit coupling or phonons, as the bare bands' conductivity masses, averaged over each edge's carriers at 300 K", "program": "The DFT code and BoltzTraP2 26.3.1", "known_error": "In our tests against HSE06 with spin–orbit coupling, r²SCAN's mean masses were 8% off for the electrons of 12 semiconductors and 13% off for the holes of nine, which were mostly too light."}, "notes": ["A carrier's mass is the harmonic mean over directions.", "The distance to the next band is the least at one k-point, among the states within 0.1 eV of the edge.", "Coordinates of k are in the reciprocal axes of the conventional cell.", "The remaining notes are on the crystal's structure and ground state.", "The gap in r²SCAN is typically 20 to 30% too narrow, by our tests."], "values": {"electron_mass_mₑ": 0.42, "electron_masses_by_direction_mₑ": {"at 36° from a": 0.42, "at 36° from c": 0.42, "at 6° from the normal to the ac plane": 0.43}, "electron_density_of_states_mass_mₑ": 0.42, "effective_density_of_conduction_states_at_300_K_per_cm3": 6.8e+18, "conduction_bottom_at": "Γ", "distance_to_the_next_conduction_band_eV": 1.72, "hole_mass_mₑ": 2.7, "hole_masses_by_direction_mₑ": {"at 8° from the normal to the ac plane": 1.7, "at 39° from a": 3.2, "at 38° from c": 4.9}, "hole_density_of_states_mass_mₑ": 4.6, "effective_density_of_valence_states_at_300_K_per_cm3": 2.5e+20, "valence_top_at": "near k = (−0.19, 0.26, 0.22)", "distance_to_the_next_valence_band_eV": 0.03}, "structure": {"cell": {"a": 5.572, "b": 7.126, "c": 7.851, "alpha": 74, "beta": 89.97, "gamma": 78.88}, "sites": [["Al", "2i", 0.042, 0.3246, 0.296], ["Al", "2i", 0.1405, 0.9004, 0.3864], ["Al", "2i", 0.3357, 0.1115, 0.083], ["Al", "2i", 0.4504, 0.7028, 0.6988], ["Si", "2i", 0.2065, 0.7037, 0.065], ["Si", "2i", 0.3106, 0.2912, 0.6684], ["O", "2i", 0.0344, 0.2911, 0.0533], ["O", "2i", 0.0711, 0.2823, 0.5547], ["O", "2i", 0.1392, 0.8785, 0.6307], ["O", "2i", 0.1669, 0.8914, 0.1524], ["O", "2i", 0.2558, 0.4983, 0.2309], ["O", "2i", 0.2555, 0.501, 0.7249], ["O", "2i", 0.3192, 0.1224, 0.3151], ["O", "2i", 0.3711, 0.1094, 0.8532], ["O", "2i", 0.4353, 0.7167, 0.9354], ["O", "2i", 0.4549, 0.7249, 0.4546]], "relaxed_in": "r²SCAN", "starting_structure": "a measured one from the Crystallography Open Database"}, "ground_state": {"method": "r²SCAN", "program": "dft", "energy_above_hull_meV_per_atom": 0, "magnetic_order": "none"}, "run_times": {"this_property": ["r²SCAN single point with band energies, 6 runs (32 atoms, 36 k-points): from 5 s (bands at 1 k-point) to 34 s (bands at 222 k-points) on 16 vCPUs, summing to 2.1 min.", "BoltzTraP2, band interpolation and Boltzmann transport (32 atoms, 6 bands, 574 irreducible k-points): 9 s on 4 vCPUs (AMD EPYC).", "Together these used 35 vCPU-minutes."]}}